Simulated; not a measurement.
{"property": "capture of carriers at a defect's level", "host": "monoclinic HfO₂", "formula": "HfO2", "space_group": "P2_1/c", "defect": "Na on a site of Hf", "symbol": "Na_Hf", "level": "(-2/-3)", "series": ["Capture at the levels of Na_Hf in monoclinic HfO₂", "Capture at the (-2/-3) level of Na_Hf in monoclinic HfO₂, alone and with a neighbouring defect", "Capture at the (-2/-3) level of defects on a site of Hf in monoclinic HfO₂", "Capture at the (-2/-3) level of Na on a cation's site, in several hosts"], "method": "Every value is calculated by DFT, and not measured, in our plane-wave PAW DFT code. Each is under its method's name: the screened hybrid HSE06; DD-r²SCAN, which is r²SCAN with a share of 1/ε∞ = 0.22 of unscreened exact exchange; the middle-range hybrid HISS; or plain r²SCAN, whose gap is too narrow. The cell has 144 sites, on r²SCAN's lattice, with one mean-value k-point and smooth cutoffs centred on 510 eV (HSE06 and HISS) and 540 eV (DD-r²SCAN and r²SCAN). Each charge's start came from a search of many sites, shapes and spins in r²SCAN and HSE06. HSE06 relaxed those starts. To find two states that a downhill path joins, one charge's structure is then given the other charge and relaxed. Each method relaxed both states at those spins, and followed each along the line through the minima, with closed shells kept unpolarised. Lower electronic states were searched for at both minima's structures, and not at the other points. The points take a looser SCF tolerance than the default, which moved a test's energy by under 0.2 meV. Where the carrier leaves its orbital on the defect, the difference of the two curves is extended as a straight line. Levels have Kumagai and Oba's correction (Phys. Rev. B 89, 195205), and count from that method's own band edges. The ions beyond the cell are added, as a second vibration that a point charge displaces, to the relaxation energies, Huang–Rhys factors, light, barriers and cross-sections. Cross-sections follow Alkauskas, Yan and Van de Walle (Phys. Rev. B 90, 075202), on each method's anharmonic curves. All take HSE06's electron–phonon coupling with the bands within 26 meV of the edge, uncorrected for the cell's charge, and a point charge's Sommerfeld factor at HSE06's harmonic mean mass. That analysis is by our own code. There is no spin–orbit coupling, dispersion term, vibrational entropy or narrowing of the gap by vibrations.", "lab_check": {"result": "This kind missed most of the marks that were set before it was compared with measurements. Only its levels passed. The figures are HSE06's, mostly for Si, Ge and GaN, and no gate oxide or silicon nitride was checked.", "levels": "Passed in HSE06 and DD-r²SCAN, and missed in the other two. 55 of 57 were found, and missed by 0.13 eV on average (10% of the gap), and by up to 0.67. DD-r²SCAN's missed by 0.13, HISS's by 0.18 and r²SCAN's by 0.28. Differences within a host missed by 0.14 eV, which is 90% of their mean size, though those over 0.2 eV had the right sign in 93% of pairs. The only three in oxides (Ga₂O₃ and ZnO) were all about 0.4 eV too shallow (34 to 71% of their depth). HSE06's gaps of GaN and AlN are 8% too narrow, and the other hybrids' 5 to 16% too wide. Oxides' gaps may be further off.", "relaxation_energies": "Missed. 20 were too large by 0.17 eV on average (53% of the measured mean), as an offset and not a factor, and the other hybrids' were larger still. In GaN about 0.07 eV of that comes from how the measured ones are defined. Changes within a host were good to 28%, and those over 0.1 eV had the right sign in 96% of pairs. Ten phonon energies were 37% too low, largely as they leave out the ions beyond the cell.", "light": "Missed. All 16 energies were too low, by 0.45 eV on average (17%; DD-r²SCAN's missed by 12% and HISS's by 11%) and by up to 1.3 in ZnO, though changes over 0.2 eV within a host all had the right sign. Ten widths in GaN were within 11% on average, but their order was unreliable.", "cross_sections": "Missed badly. 30 of 44 got a value. The 16 that release under three times their relaxation energy were off by a median factor of 10, and by up to 10⁵. The other 14 were off by a median factor of about 6,000, and by up to 10¹⁰ or more, nearly all too low, as were all 7 at attractive centres.", "barriers": "Missed. The cross-sections' own had a value for only 11, which missed by 0.02 eV on average, or as much as their size. Of the 16 classical barriers on the curves, 8 were under 0.1 eV, and the rest were 0.12 to 2.3 eV. So a high barrier or a small cross-section here doesn't show that the real capture is slow."}, "known_error": "A random sample, of 69 levels of 25 defects, was repeated in HSE06 in a cell about twice as large, at one k-point. In gaps over 2 eV the levels moved by 0.3% of the gap on average, the relaxation energies by 1.5% of their mean and the barriers by 5% of theirs. In narrower gaps those were 1.3%, 7% and 27%, the last mostly in a few cases. Cross-sections typically moved under twofold, but at worst by over 10⁵ (in Ge). By the later, fuller set of those repeats, about one in nine distances between the minima, and one in seven Huang–Rhys factors, moved by 10% or more. Searching 26 crossings in all coordinates changed their barriers by about 20% of their mean, and lowered 5 by over 0.1 eV. In a small cell, VASP's HSE06 repeated 172 sums of the two relaxation energies to 0.3% of their mean in the wider gaps, and to 0.5% in the narrower. In one more it ended in another electronic state, and was 55% higher. A barrier that rests on an extended curve is rough. Searching 47 defects again, with three times the random moves, found a state that was over 0.1 eV lower at 5 of their 154 stable charges (3%), all in oxides.", "definitions": "Q is the mass-weighted distance along the straight line from the higher charge's minimum (x = 0) to the lower's (x = 1). A charge's relaxation energy is its energy at the other's structure above its own minimum. Its phonon energy is from the cell's curvature along Q about that minimum, and its Huang–Rhys factor counts the phonons in its relaxation. A barrier on the curves is the least classical energy at which the two states meet, with the carrier at its band's edge. Tunnelling or a crossing off the line can make a real activation energy far lower, and a repulsive centre's field adds to it. Marcus's is (released − λ)²/4λ, for the mean relaxation energy λ, where the two are within twofold. A capture is inverted if it releases more than the final charge's relaxation energy. Light's energies are vertical ones, between the level and that band's edge. They're given where they lie in the gap and both charges keep the carrier on the defect, and don't show that it glows. A width is at half height, for a Gaussian. It takes one vibration along the line for all those in the cell, and so is narrower than they would give wherever soft and stiff ones both take part. A cross-section is for direct capture by many phonons alone, into one final structure, and is the coefficient over √(3kT/m), with the density-of-states mass. It leaves out capture through excited or hydrogen-like states, other vibrations, Auger capture and light, so a real one can be far larger. The carrier is taken to be in its band, though many oxides trap holes by themselves. A host's atom between the sites, with an empty site beside it, has sometimes just swung aside by about 1 Å, with its bonds whole. A small v is a vacancy.", "notes_with_values_in_HSE06_unless_they_name_another_method": ["In this host HSE06 traps a hole with no defect, about 0.11 eV from its band's edge. So a defect binds one only by as much as its level is deeper than that.", "Some of these results are doubtful; see the notes after them."], "band_gap_eV": {"HSE06": 5.72, "DD-r²SCAN": 6.58, "HISS": 6.58, "r²SCAN": 4.59}, "level_above_valence_band_eV": {"HSE06": 1.38, "DD-r²SCAN": 1.86, "HISS": 1.93, "r²SCAN": 0.67}, "distance_between_the_minima_u½Å": {"HSE06": 3.54, "DD-r²SCAN": 3.54, "HISS": 3.54, "r²SCAN": 3.29}, "longest_move_of_an_atom_Å": {"HSE06": 0.26, "DD-r²SCAN": 0.25, "HISS": 0.25, "r²SCAN": 0.26}, "part_of_each_relaxation_energy_from_ions_beyond_the_cell_eV": 0.28, "states": [{"charge": -2, "net_spin_μB": 1, "structure_in_HSE06": "One Na lies on a 7-fold site of Hf, with 7 O at 2.20 to 2.44 Å.", "relaxation_is_a_rough_one_from_an_extended_curve_in": "HSE06 and r²SCAN", "relaxation_energy_eV": {"HSE06": 1.32, "DD-r²SCAN": 1.27, "HISS": 1.53, "r²SCAN": 0.95}, "phonon_energy_meV": {"HSE06": 29, "DD-r²SCAN": 29, "HISS": 30, "r²SCAN": 26}, "Huang_Rhys_factor": {"HSE06": 40.0, "DD-r²SCAN": 37.0, "HISS": 45.0, "r²SCAN": 29.0}}, {"charge": -3, "net_spin_μB": 0, "structure_in_HSE06": "One Na lies on a 7-fold site of Hf, with 7 O at 2.19 to 2.45 Å.", "relaxation_energy_eV": {"HSE06": 1.68, "DD-r²SCAN": 1.71, "HISS": 1.76, "r²SCAN": 1.45}, "phonon_energy_meV": {"HSE06": 30, "DD-r²SCAN": 31, "HISS": 31, "r²SCAN": 30}, "Huang_Rhys_factor": {"HSE06": 50.0, "DD-r²SCAN": 50.0, "HISS": 50.0, "r²SCAN": 43.0}}], "electron_capture": {"reaction": "Na_Hf(-2) + e⁻ → Na_Hf(-3)", "centre": "repulsive", "energy_released_eV": {"HSE06": 4.34, "DD-r²SCAN": 4.72, "HISS": 4.65, "r²SCAN": 3.91}, "Marcus's_barrier_eV": {"HSE06": 1.34, "DD-r²SCAN": 1.76, "HISS": 1.38, "r²SCAN": 1.53}, "emitted_light_eV": {"HSE06": 2.66, "DD-r²SCAN": 3.02, "HISS": 2.89, "r²SCAN": 2.46}, "its_width_at_0_K_eV": {"HSE06": 0.62, "DD-r²SCAN": 0.62, "HISS": 0.63, "r²SCAN": 0.6}, "absorbed_light_that_frees_the_carrier_eV": {"DD-r²SCAN": 5.99, "HISS": 6.18}, "direct_multiphonon_cross_section_at_300_K_cm²": {"HSE06": "under 1e-24", "DD-r²SCAN": "under 1e-24", "HISS": "under 1e-24", "r²SCAN": "under 1e-24"}, "in_HSE06": {"coupling_eV_per_u½Å": 0.016, "coupling_taken_at": "Na_Hf(-2)", "Sommerfeld_factor_at_300_K": 0.00016}}, "hole_capture": {"reaction": "Na_Hf(-3) + h⁺ → Na_Hf(-2)", "centre": "attractive", "energy_released_eV": {"HSE06": 1.38, "DD-r²SCAN": 1.86, "HISS": 1.93, "r²SCAN": 0.67}, "barrier_rests_on_an_extended_curve_in": "HSE06, DD-r²SCAN, HISS and r²SCAN", "barrier_on_the_curves_eV": {"HSE06": 0.0, "DD-r²SCAN": 0.03, "HISS": 0.04, "r²SCAN": 0.02}, "Marcus's_barrier_eV": {"HSE06": 0.0, "DD-r²SCAN": 0.02, "HISS": 0.01, "r²SCAN": 0.06}, "emitted_light_eV": {"DD-r²SCAN": 0.59, "HISS": 0.4}, "absorbed_light_that_frees_the_carrier_eV": {"HSE06": 3.06, "DD-r²SCAN": 3.56, "HISS": 3.69, "r²SCAN": 2.12}, "doubts_on_the_cross_section": "The coupling along the line is very weak, as it is where symmetry forbids it, so other vibrations, or a band just past the edge, may carry the capture. An attractive centre often captures much faster through its hydrogen-like states.", "direct_multiphonon_cross_section_at_300_K_cm²": {"HSE06": 4e-15, "DD-r²SCAN": 1.6e-15, "HISS": 1.6e-15, "r²SCAN": 1.6e-15}, "its_range_among_the_hybrids_in_decades": 0.4, "in_HSE06": {"coupling_eV_per_u½Å": 0.0014, "coupling_taken_at": "Na_Hf(-2)", "Sommerfeld_factor_at_300_K": 45.0, "coefficient_at_300_K_cm³_per_s": 2.6e-08, "cross_section_cm²": {"150 K": 9e-15, "450 K": 2.3e-15}, "its_activation_energy_near_300_K_eV": -0.03}}, "agreement_between_methods": {"the_level_lies": {"in the gap's lower half": "HSE06, DD-r²SCAN, HISS and r²SCAN"}, "the_lower_barrier_on_the_curves_is": {"the hole's": "HSE06, DD-r²SCAN, HISS and r²SCAN"}, "the_electron's_capture_is": {"inverted": "HSE06, DD-r²SCAN, HISS and r²SCAN"}, "the_hole's_capture_is": {"inverted": "HSE06, DD-r²SCAN and HISS", "not inverted": "r²SCAN"}, "range_of_λ_among_the_hybrids_as_percent_of_its_mean": 10}, "atoms_in_HSE06": {"orbital_that_takes_the_carrier": "By Löwdin's projections at x = 0.5 and one k-point, which can make like atoms differ, it has 59% on O5 (mostly p) and 22% on O9 (mostly p), and 6% on the half of the atoms that is furthest from the defect.", "bonds_and_near_distances_that_change_most_Å_from_-2_to_-3": ["O5–O9 2.16 → 2.50", "Na1–O5 2.353 → 2.188", "O11–Hf2 2.135 → 2.298", "Hf1–O10 2.105 → 2.226", "Hf2–O5 2.045 → 1.927", "Hf1–O5 2.109 → 2.003", "O9–Hf3 2.183 → 2.079"], "columns": "atom | place at x = 0, in Å from the defect's middle | move to x = 1, in Å | moments at x = 0 and 1, in μB | Bader charges likewise", "nearest_atoms": ["Na1 | 0.00 0.00 0.00 | 0.01 -0.01 -0.01 | 0.01 0.00 | 0.87 0.87", "O1 | 1.22 1.67 -0.75 | -0.01 0.03 0.00 | 0.01 0.00 | -1.32 -1.32", "O2 | -0.69 -1.52 -1.54 | -0.02 -0.01 -0.01 | 0.00 0.00 | -1.39 -1.38", "O3 | 0.77 0.70 2.06 | 0.01 0.02 0.01 | 0.01 0.00 | -1.32 -1.33", "O5 | 2.13 -0.97 0.26 | -0.23 -0.11 0.05 | 0.67 0.00 | -0.91 -1.32", "O6 | -1.69 1.26 1.09 | 0.00 0.00 0.00 | 0.00 0.00 | -1.39 -1.40", "O7 | -1.22 1.19 -1.75 | 0.00 0.00 -0.01 | 0.00 0.00 | -1.39 -1.39", "Hf1 | 2.42 -0.30 2.24 | -0.02 -0.07 -0.13 | 0.00 0.00 | 2.74 2.74", "O8 | 1.32 -1.91 2.86 | -0.02 -0.01 0.03 | 0.00 0.00 | -1.37 -1.37", "Hf2 | 2.98 -2.65 -0.53 | -0.06 0.12 0.09 | 0.00 0.00 | 2.76 2.73", "O10 | 3.16 1.12 3.61 | 0.01 -0.01 -0.02 | 0.00 0.00 | -1.41 -1.42", "O11 | 4.03 -4.12 -1.67 | 0.01 -0.01 0.01 | 0.00 0.00 | -1.41 -1.42", "Hf3 | 4.70 -2.98 2.60 | 0.01 0.02 -0.01 | 0.01 0.00 | 2.76 2.76"]}, "curves_in_HSE06": {"columns": "x | Q in u½Å | the cell's energy in eV above its own minimum, of Na_Hf(-2) | of Na_Hf(-3). Brackets mark a point that the curve leaves out, as one charge's electrons are changing their state there or before it, and a dash one that wasn't obtained.", "points": ["-1.35 | -4.80 | 2.605 | (7.802)", "-1.01 | -3.57 | 1.410 | 5.737", "-0.67 | -2.39 | 0.612 | 3.978", "-0.34 | -1.22 | 0.154 | 2.547", "0.00 | 0.00 | 0.000 | 1.396", "0.25 | 0.89 | 0.075 | 0.779", "0.50 | 1.77 | 0.288 | 0.344", "0.75 | 2.66 | 0.606 | 0.085", "1.00 | 3.54 | (0.793) | 0.000", "1.32 | 4.68 | (0.962) | 0.138", "1.67 | 5.91 | (1.424) | 0.597", "2.03 | 7.18 | (2.210) | 1.397", "2.41 | 8.53 | – | 2.596"]}, "host_crystal": {"primitive_cell_Å": ["5.1136 0.0000 -0.0068", "0.0000 5.1816 0.0000", "-0.8647 0.0000 5.2237"], "supercell_matrix": [[-1, 2, -1], [1, 2, 1], [2, -1, -1]], "nearest_image_Å": 12.4, "means_over_directions_in_r²SCAN": {"optical_permittivity": 4.55, "static_permittivity": 17.6, "mean_longitudinal_optical_phonon_meV": 83}, "masses_of_one_band_and_valley_in_HSE06": {"electron": {"density_of_states": 1.6, "harmonic_mean": 1.3}, "hole": {"density_of_states": 3.1, "harmonic_mean": 2.7}}}, "notes_on_the_results": {"notes_with_values_in_HSE06_unless_they_name_another_method": ["Na_Hf(-2) is never the lowest charge (a negative U), by at least 0.15 eV: -1 and -3 are equal at 1.54 eV from the valence band's edge.", "In DD-r²SCAN the carrier changes its orbital on the defect between the minima. The curves keep to one orbital, so barriers beyond that change are less sure."]}, "run_times": ["HSE06 relaxation and search for lower electronic states in our DFT code, 3 runs (144 atoms): 30 to 35 s each on one H200.", "HSE06 in our DFT code: both charges' relaxations, the points of both curves, and the searches for lower electronic states (144 atoms): 261 s on one H200.", "HSE06 relaxation of the perfect supercell, and band edges in the primitive cell, in our DFT code (144 atoms): 19 s on one H200.", "HSE06 electron–phonon couplings with the band edges in our DFT code (144 atoms): 173 s on one H200.", "DD-r²SCAN in our DFT code: both charges' relaxations, the points of both curves, and the searches for lower electronic states (144 atoms): 340 s on one H200.", "DD-r²SCAN relaxation of the perfect supercell, and band edges in the primitive cell, in our DFT code (144 atoms): 17 s on one H200.", "HISS in our DFT code: both charges' relaxations, the points of both curves, and the searches for lower electronic states (144 atoms): 350 s on one H200.", "HISS relaxation of the perfect supercell, and band edges in the primitive cell, in our DFT code (144 atoms): 49 s on one H200.", "r²SCAN in our DFT code: both charges' relaxations, the points of both curves, and the searches for lower electronic states (144 atoms): 1,144 s on 32 vCPUs (AMD EPYC).", "r²SCAN relaxation of the perfect supercell, and band edges in the primitive cell, in our DFT code (144 atoms): 20 s on 32 vCPUs (AMD EPYC)."]}